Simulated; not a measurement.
{"material": "an amorphous solid of 63.4% SiO₂, 36.6% SrO by moles", "nominal_atomic_percent": {"O": 62.03, "Si": 24.07, "Sr": 13.9}, "how_its_cells_were_made": "The learned potential PET-MAD-S 1.6 cooled 6 melts of about 100 atoms (starting temperature 3900 to 4300 K) at 87 to 94 K/ps, with its pressure corrected to DFT's, to 45% of their starting temperature, and then to 300 K in a few ps. VASP, in r²SCAN+rVV10 without spin, then relaxed each glass's atoms and volume at 0 K. Springs kept the hot anions from pairing. So fast a quench leaves more disorder than a real glass has, and the composition may really crystallise or unmix.", "cell": "Number 4 of 6. One cell's values scatter about the glass's.", "atoms_in_the_cell": {"O": 62, "Si": 24, "Sr": 14}, "structure": {"method": "A learned potential's quench, last relaxed in r²SCAN+rVV10 by our DFT code.", "cubic_cell_side_angstrom": 11.265, "positions_angstrom": {"O": [[10.81, 10.08, 2.14], [2.02, 10.96, 10.67], [6.67, 7.79, 9.19], [2.67, 4.35, 10.36], [9.62, 8.44, 4.9], [3.14, 9.88, 8.16], [11.16, 6.48, 5.76], [0.66, 2.75, 0.58], [11.16, 9.45, 10.81], [3.78, 3.42, 8.17], [5.91, 4.18, 10.41], [8.64, 6.39, 6.37], [2.56, 0.71, 1.85], [7.71, 11.09, 5.42], [6.69, 1.81, 0.19], [0.98, 6.19, 3.32], [0.57, 10.66, 8.47], [6.57, 6.4, 3.01], [4.23, 2.21, 10.43], [8.03, 4.26, 2.43], [6.35, 8.81, 4.51], [8.24, 8.15, 1.6], [0.98, 8.92, 6.73], [0.37, 2.16, 6.78], [10.76, 3.07, 9.26], [9.81, 3.98, 7.0], [4.5, 4.86, 6.12], [5.05, 2.27, 5.79], [10.9, 0.79, 10.44], [10.87, 0.13, 5.09], [4.5, 10.04, 3.1], [9.76, 6.06, 8.74], [5.04, 10.41, 5.67], [1.9, 9.35, 1.41], [6.58, 10.75, 1.52], [2.09, 7.08, 10.09], [10.38, 5.21, 1.62], [4.17, 10.24, 0.51], [7.46, 4.7, 7.81], [3.56, 8.21, 4.85], [1.82, 2.08, 9.48], [8.65, 9.58, 9.06], [3.56, 3.58, 3.96], [8.41, 1.1, 2.1], [11.25, 7.55, 1.21], [6.83, 6.3, 0.42], [1.76, 5.55, 1.0], [4.17, 6.18, 8.28], [10.32, 3.51, 3.66], [7.07, 9.06, 6.98], [9.27, 1.44, 7.76], [1.46, 1.86, 4.39], [2.01, 5.01, 7.12], [9.28, 5.98, 3.89], [5.46, 4.46, 1.72], [6.19, 4.17, 4.36], [6.42, 2.0, 8.87], [2.01, 0.14, 6.34], [6.11, 10.43, 9.03], [5.58, 8.3, 1.49], [4.23, 6.11, 0.07], [5.65, 1.68, 2.64]], "Si": [[9.71, 6.86, 5.2], [0.54, 10.75, 10.06], [6.66, 9.96, 5.7], [10.38, 2.61, 7.72], [0.41, 2.29, 10.36], [0.46, 6.11, 1.84], [2.65, 10.73, 0.88], [6.89, 7.35, 1.72], [5.6, 5.26, 0.28], [1.77, 10.13, 7.4], [8.93, 5.29, 7.6], [4.71, 9.18, 4.5], [0.79, 1.06, 5.6], [5.87, 2.55, 10.26], [4.75, 3.67, 5.02], [2.63, 5.88, 10.94], [6.58, 4.77, 2.91], [0.29, 9.13, 1.13], [5.26, 9.86, 1.65], [3.1, 3.04, 9.56], [9.54, 4.69, 2.94], [6.85, 1.16, 1.75], [7.11, 9.24, 8.66], [3.55, 4.95, 7.47]], "Sr": [[2.98, 3.15, 1.64], [8.29, 0.61, 9.89], [1.02, 4.34, 5.01], [10.9, 1.41, 2.56], [3.77, 0.99, 4.08], [0.76, 6.79, 8.01], [8.67, 9.97, 3.18], [4.24, 8.33, 9.68], [4.52, 0.63, 7.82], [6.19, 6.57, 6.93], [8.94, 7.42, 10.54], [9.76, 10.12, 6.77], [1.11, 8.32, 4.42], [7.41, 2.57, 6.55]]}}, "density": {"method": "The volume that VASP's r²SCAN+rVV10 gave after the learned potential's quench.", "known_error": "It was 4% from the measured density (root mean square) in 45 oxide glasses and dense films.", "g_per_cm3": 3.36}, "thermal_conductivity": {"method": "Calculated by the harmonic theory of Allen and Feldman, in r²SCAN+rVV10 without spin, by our plane-wave PAW DFT code. That relaxed the cell's atoms again at its volume, to 0.003 eV/Å, and found its force constants by perturbation theory, at 500 eV and Γ. They were interpolated to 4×4×4 wavevectors, with the long-ranged forces of the Born charges. A mode's diffusivity sums its couplings to the others by the heat flux, and we gave that sum's delta function a Gaussian's standard deviation of 1.3 meV, which is four spacings of the lower half of the modes. The modes have Bose–Einstein statistics, and the structure is frozen at every temperature. Anharmonicity, the long free paths of sound waves, any electrons' heat and a film's interfaces are left out.", "known_error": "It usually reads low, and it failed its check on films. For about 55 bulk oxide glasses at room temperature, it gave a median 0.8 of the measured value, and 0.65 to 1.1 for eight in ten. About a quarter of those were measured as diffusivities, which we multiplied by our own heat capacities. For 19 oxide and nitride films the median was 0.8 too, but that range was 0.5 to 1.6, and it predicted the changes between one laboratory's films no better than assuming none. In–Zn and In–Ga–Zn oxides read 0.45 to 0.75, and no oxide of Hf or Zr could be checked. Other temperatures are nearly unchecked, and the cold values can be much lower still, as Si₃N₄'s was at 100 K.", "at_300_k_w_per_m_k": 0.602, "along_x_y_and_z_at_300_k_w_per_m_k": [0.585, 0.633, 0.589], "by_temperature_w_per_m_k": {"100 K": 0.347, "150 K": 0.447, "200 K": 0.515, "250 K": 0.565, "300 K": 0.602, "400 K": 0.655, "500 K": 0.689, "600 K": 0.711}}, "dielectric_response": {"method": "Perturbation theory in r²SCAN+rVV10 by our DFT code, on a shifted 2×2×2 mesh, with the ions' part from the harmonic modes at Γ. One soft mode can dominate that part in a cell.", "known_error": "These weren't themselves checked against measurements. In 356 oxide cells both constants were a median 2% above those of a method in VASP, whose static constant erred by about 25% against measured oxides. That one was 1.6 to 1.8 times too high for five of nine films with much La or Zr, and only 0.4 to 0.6 of the four highest measured constants, those of Nb₂O₅, SrTa₂O₆, LaLuO₃ and a bismuth borate.", "electronic_dielectric_constant": 2.6, "static_dielectric_constant": 7.8, "mean_born_charges_e": {"O": -1.73, "Si": 3.05, "Sr": 2.44}}, "run_times": ["r²SCAN+rVV10 relaxation, perturbation theory with a field and Allen–Feldman sums in our DFT code (100 atoms): 465 s on 16 vCPUs (AMD EPYC)."]}